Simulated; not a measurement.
{"formula": "Na2PbF6", "space_group": "P-31m", "property": "relaxed structure and formation energy", "method": {"name": "r²SCAN", "program": "dft", "known_error": "On oxides and halides in our tests, it missed measured formation enthalpies by 0.07 eV per atom and volumes by 1% on average. Its competing phases and elements may have used any of our builds. Put on one zero, their energies agreed within 0.13 meV per atom in nine of ten, but about one magnetic run in fifty ended in another state."}, "notes": ["A learned potential took the relaxation's first steps, and DFT finished it. No distortion of lower symmetry was looked for, except any that an order of spins or orbitals brings, so the crystal may be unstable against one.", "The values with spin–orbit coupling rest on a further run, with no atom moved. All the others leave it out. In our tests on four compounds of Pb, formation energies lay 0.12 eV per atom below measured enthalpies on average without the coupling, and 0.03 below with it.", "The hull is built from a list of measured and predicted phases of these elements, in the same method. Most of those were relaxed by a learned potential and then loosely by DFT, which in a few left the potential's cell as it was.", "Without spin–orbit coupling, which lowers free atoms of Tl, Pb, Bi and Po, the cohesive energy is too high.", "The formation energy is relative to bcc Na, fcc Pb and F₂ molecules.", "The gap of a halide in r²SCAN is typically 25 to 35% too narrow, by our tests."], "values": {"formation_energy_eV_per_atom": -2.574, "energy_above_hull_meV_per_atom": 0, "cohesive_energy_eV_per_atom": 3.71, "band_gap_eV": 4.17, "gap_is_direct": false, "least_direct_gap_eV": 4.24, "density_g_per_cm3": 4.77, "volume_Å3_per_atom": 14.21, "magnetic_order": "none", "formation_energy_with_spin_orbit_eV_per_atom": -2.541, "band_gap_with_spin_orbit_eV": 4.19, "least_direct_gap_with_spin_orbit_eV": 4.26, "dimensions_of_bonding": 3, "is_polar": false, "nearest_neighbours_Å": {"Pb–F": 2.08, "Na–F": 2.27}, "neighbours": {"Na": "6 F at 2.27 Å [NaF₆ octahedron, angles 82 to 94°]", "Pb": "6 F at 2.08 Å [PbF₆ octahedron]", "F": "1 Pb at 2.08 Å and 2 Na at 2.27 Å"}, "shortest_distances_of_other_pairs_Å": {"Na–Na": 3.19}, "lowest_mixture_of_other_formulas": [{"formula": "Na3PbF7", "space_group": "Cm", "share_of_atoms": 0.611, "formation_energy_eV_per_atom": -2.642, "structure_is_from": "Alexandria"}, {"formula": "NaPbF5", "space_group": "C2/c", "share_of_atoms": 0.389, "formation_energy_eV_per_atom": -2.371, "structure_is_from": "Alexandria"}], "energy_above_that_mixture_meV_per_atom": -37}, "structure": {"cell": {"a": 5.526, "c": 4.836}, "sites": [["Na", "2c", "1/3", "2/3", 0], ["Pb", "1b", 0, 0, 0.5], ["F", "6k", 0.3089, 0, 0.2543]], "relaxed_in": "r²SCAN", "before_relaxation": {"source": "a calculated one, made by putting other elements into a structure from the Materials Project or the Crystallography Open Database and relaxing it with the learned potential PET-OMat", "space_group": "P-31m", "cell": {"a": 5.652, "c": 4.929}, "sites": [["Na", "2c", "1/3", "2/3", 0], ["Pb", "1b", 0, 0, 0.5], ["F", "6k", 0.3072, 0, 0.2556]]}}, "notes_on_the_results": {"notes": ["Through its 6 F, Na shares edges with 3 Na, and corners with 6 Pb. Through its 6 F, Pb shares corners with 12 Na.", "Another structure of this formula, one built by analogy with a form of Na₂SnF₆, in space group P4_2/mnm, lies 3 meV per atom below the crystal, which counts as a tie, and its volume is about 6% larger.", "No moments survive from a start with parallel spins.", "The band gap is indirect, from M to Γ. The least direct gap lies at Γ."]}, "run_times": {"relaxation_and_ground_state": ["The learned potential PET-MAD, first guess at the structure, which DFT may not use (9 atoms): 15 s on 4 vCPUs (AMD EPYC).", "r²SCAN single point, 3 runs (9 atoms): from 5 s (4×4×4 k-mesh) to 9 s (324 k-points) on 4 vCPUs, summing to 21 s.", "r²SCAN relaxation (9 atoms, 81 k-points, 6 steps): 9 s on 4 vCPUs (Intel Xeon).", "r²SCAN single point with band energies, 2 runs (9 atoms, 80 k-points): 4 s (bands at 9 k-points) and 8 s (bands at 81 k-points) on 4 vCPUs (AMD EPYC).", "r²SCAN+SOC single point with band energies (9 atoms, 4×4×4 k-mesh, bands at 10 k-points): 10 s on 4 vCPUs (Intel Xeon).", "Together these used 4.5 vCPU-minutes."]}}